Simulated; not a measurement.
{"material": "amorphous B₀.₉Al₀.₁O₁.₅ on Ge", "family": "amorphous insulators on silicon, germanium and other cubic channels", "design": {"channel": "Ge", "host": "B", "guest": "Al", "share": 0.1, "nitrogen": 0}, "what": "one periodic stack of amorphous B₀.₉Al₀.₁O₁.₅ and Ge(001), with two interfaces", "formula": "Al6B58Ge88O112", "method": "A stack is periodic, with two abrupt interfaces on Ge(001), and has no native oxide, interlayer, hydrogen or fixed charge. The insulator has just enough extra anions to take the electrons of the faces' cut bonds. The insulator was melted and quenched between the faces by the learned potential PET-MAD, with every mass set to 25 u, under restraints that keep the channel whole, its back bonds free of anions, the anions apart and the film unpolarised. Then r²SCAN relaxed it for up to about eight steps at one k-point, with the channel's inner planes held, and lined up the two sides by the potentials at their atoms. The insulator's edges are medians over 6 cells of the glass alone, which PET-MAD quenched and r²SCAN relaxed. They are from PBE0 with 1/ε∞ of exact exchange, in one snapshot of PET-MAD's zero-point and 300 K vibrations. The channel's edges are HSE06's at r²SCAN's lattice, with the valence edge raised as spin–orbit coupling raises r²SCAN's. The code is our DFT code, but for the channel's lattice and spin–orbit shift and the glass's ε∞, which are VASP's.", "check_against_measurements": {"summary": "This method failed its check, against internal photoemission from one group on 12 channels and photoemission from seven groups on silicon. Between channels, a change in the insulator's conduction edge over the channel's valence edge was 0.68 eV off (root mean square), where 0.5 was allowed and predicting no change gives 0.70. A change of insulator was 0.69 eV off for electrons, against 0.64, and 0.87 for holes, against 0.92. Without silica, both were about twice as far off as predicting no change. Against internal photoemission, the conduction edges of insulators other than silica lay 0.5 eV too low on silicon, on average, and 0.5 eV too high on germanium. Barriers for holes were 0.7 eV too high on average, and Al₂O₃'s and HfO₂'s on silicon 0.9 to 2.3 eV too high. Nine of the alloy channels weren't compared, SiGe among them. The channel's gap, which the barrier for electrons subtracts, is unchecked, as are the density, the permittivity and the bonds.", "properties": {}}, "caveats": ["The potential feels no long-range field, and it sets where the ions near the interface end up, and so the interface's dipole. Melting eight pairs again in r²SCAN moved their mean barriers by up to 0.7 eV, and the standard errors leave that out.", "A stack has a gap if r²SCAN gives it over 0.3 eV at its one k-point. The others are averaged in, and the mean is unsound if they are the majority.", "By our own rule, a cell is partly crystallised if its cations' strongest Bragg peak is over half a perfect crystal's. Glassy ones have 0.15 to 0.4 of it, and some lie between.", "The hybrid's gaps of these glasses can miss those of real films by about 2 eV either way. Silica's is 9.9 eV against a measured 8.9 (Afanas'ev and Stesmans, 2000)."], "this_stack": {"electron_barrier_ev": 4.229, "hole_barrier_ev": 5.185, "r2scan_gap_at_one_k_point_ev": 0.868}, "mean_of_all_stacks": {"electron_barrier_ev": 5.152, "hole_barrier_ev": 4.262, "percent_with_a_gap": 50.0}, "partly_crystallised": false, "strongest_bragg_peak_of_the_cations": 0.146, "mean_atom_of_the_channel_faces": {"bonds_to_insulator_anions": 2.0, "bonds_to_insulator_cations": 0.0, "bonds_along_the_face": 0.0, "share_with_under_four_bonds": 0.0}, "largest_force_left_ev_angstrom": 0.058, "quench_ps": 13.8, "structure_from_learned_potential": {"lattice_angstrom": [[11.361, 0.0, 0.0], [0.0, 11.361, 0.0], [0.0, 0.0, 34.376]], "sites_fractional": [["Ge", 0.9812, 0.9688, 0.4121], ["Ge", 0.3078, 0.2566, 0.421], ["Ge", 0.9594, 0.4674, 0.4182], ["Ge", 0.2886, 0.7723, 0.4126], ["Ge", 0.4925, 0.9824, 0.4043], ["Ge", 0.743, 0.249, 0.4106], ["Ge", 0.4998, 0.4784, 0.4108], ["Ge", 0.7746, 0.7661, 0.4097], ["Ge", 0.13, 0.3626, 0.3836], ["Ge", 0.3741, 0.122, 0.3684], ["Ge", 0.1301, 0.8667, 0.3728], ["Ge", 0.3869, 0.6247, 0.3731], ["Ge", 0.6244, 0.3684, 0.3665], ["Ge", 0.8716, 0.1114, 0.3731], ["Ge", 0.6305, 0.8663, 0.3683], ["Ge", 0.8796, 0.6174, 0.3716], ["Ge", 0.0013, 0.2488, 0.3352], ["Ge", 0.2441, 0.998, 0.3303], ["Ge", 0.0024, 0.7461, 0.331], ["Ge", 0.2465, 0.4964, 0.3357], ["Ge", 0.4969, 0.2466, 0.328], ["Ge", 0.7482, 0.9983, 0.3296], ["Ge", 0.5014, 0.7465, 0.3294], ["Ge", 0.7505, 0.501, 0.3297], ["Ge", 0.125, 0.125, 0.2892], ["Ge", 0.375, 0.375, 0.2892], ["Ge", 0.125, 0.625, 0.2892], ["Ge", 0.375, 0.875, 0.2892], ["Ge", 0.625, 0.125, 0.2892], ["Ge", 0.875, 0.375, 0.2892], ["Ge", 0.625, 0.625, 0.2892], ["Ge", 0.875, 0.875, 0.2892], ["Ge", 0.0, 0.0, 0.2479], ["Ge", 0.25, 0.25, 0.2479], ["Ge", 0.0, 0.5, 0.2479], ["Ge", 0.25, 0.75, 0.2479], ["Ge", 0.5, 0.0, 0.2479], ["Ge", 0.75, 0.25, 0.2479], ["Ge", 0.5, 0.5, 0.2479], ["Ge", 0.75, 0.75, 0.2479], ["Ge", 0.125, 0.375, 0.2066], ["Ge", 0.375, 0.125, 0.2066], ["Ge", 0.125, 0.875, 0.2066], ["Ge", 0.375, 0.625, 0.2066], ["Ge", 0.625, 0.375, 0.2066], ["Ge", 0.875, 0.125, 0.2066], ["Ge", 0.625, 0.875, 0.2066], ["Ge", 0.875, 0.625, 0.2066], ["Ge", 0.0, 0.25, 0.1652], ["Ge", 0.25, 0.0, 0.1652], ["Ge", 0.0, 0.75, 0.1652], ["Ge", 0.25, 0.5, 0.1652], ["Ge", 0.5, 0.25, 0.1652], ["Ge", 0.75, 0.0, 0.1652], ["Ge", 0.5, 0.75, 0.1652], ["Ge", 0.75, 0.5, 0.1652], ["Ge", 0.125, 0.125, 0.1239], ["Ge", 0.375, 0.375, 0.1239], ["Ge", 0.125, 0.625, 0.1239], ["Ge", 0.375, 0.875, 0.1239], ["Ge", 0.625, 0.125, 0.1239], ["Ge", 0.875, 0.375, 0.1239], ["Ge", 0.625, 0.625, 0.1239], ["Ge", 0.875, 0.875, 0.1239], ["Ge", 0.0021, 0.9976, 0.0802], ["Ge", 0.2615, 0.2395, 0.0827], ["Ge", 0.002, 0.496, 0.0841], ["Ge", 0.2522, 0.7561, 0.0811], ["Ge", 0.5021, 0.9946, 0.0811], ["Ge", 0.7619, 0.2425, 0.082], ["Ge", 0.5068, 0.4947, 0.0831], ["Ge", 0.7545, 0.7464, 0.0839], ["Ge", 0.1348, 0.3695, 0.0473], ["Ge", 0.3869, 0.1216, 0.0371], ["Ge", 0.134, 0.8867, 0.0365], ["Ge", 0.3846, 0.6258, 0.0445], ["Ge", 0.6486, 0.3782, 0.0438], ["Ge", 0.879, 0.1172, 0.0367], ["Ge", 0.6297, 0.8634, 0.0427], ["Ge", 0.8814, 0.625, 0.0441], ["Ge", 0.0224, 0.2508, 0.0019], ["Ge", 0.2719, 0.9946, 0.9883], ["Ge", 0.0218, 0.7308, 0.0044], ["Ge", 0.2337, 0.5213, 0.0101], ["Ge", 0.52, 0.2648, 0.004], ["Ge", 0.732, 0.9946, 0.9985], ["Ge", 0.5359, 0.7092, 0.0022], ["Ge", 0.758, 0.5129, 0.9997], ["B", 0.7874, 0.2153, 0.7295], ["O", 0.4922, 0.8155, 0.7236], ["O", 0.839, 0.1484, 0.7006], ["B", 0.2432, 0.8123, 0.4851], ["O", 0.2671, 0.4802, 0.9617], ["O", 0.1205, 0.6157, 0.9962], ["O", 0.5186, 0.9191, 0.6647], ["O", 0.8778, 0.0769, 0.8161], ["O", 0.8248, 0.4968, 0.9521], ["O", 0.5746, 0.6816, 0.8702], ["O", 0.4746, 0.0159, 0.7453], ["O", 0.3647, 0.4018, 0.4161], ["B", 0.9568, 0.0057, 0.8345], ["O", 0.9458, 0.0429, 0.578], ["O", 0.6046, 0.025, 0.9703], ["O", 0.0846, 0.354, 0.7246], ["O", 0.8035, 0.6249, 0.508], ["O", 0.0627, 0.634, 0.9062], ["B", 0.3562, 0.401, 0.9603], ["O", 0.2358, 0.3281, 0.6052], ["B", 0.5814, 0.0078, 0.5321], ["B", 0.2609, 0.2165, 0.5946], ["O", 0.5486, 0.2723, 0.8556], ["O", 0.1504, 0.8869, 0.4772], ["O", 0.9904, 0.7049, 0.6064], ["O", 0.4992, 0.9185, 0.5339], ["Al", 0.5701, 0.8238, 0.8868], ["O", 0.5884, 0.2303, 0.9594], ["O", 0.9643, 0.8146, 0.8932], ["B", 0.7488, 0.7149, 0.4888], ["B", 0.7041, 0.8026, 0.7798], ["B", 0.7519, 0.2885, 0.621], ["O", 0.1391, 0.075, 0.5097], ["O", 0.2361, 0.0388, 0.9381], ["Al", 0.5165, 0.6751, 0.7538], ["B", 0.4507, 0.1881, 0.6252], ["O", 0.6141, 0.7304, 0.7877], ["O", 0.8782, 0.865, 0.4307], ["B", 0.0998, 0.3333, 0.9289], ["B", 0.4801, 0.3784, 0.8586], ["O", 0.1385, 0.5174, 0.5559], ["B", 0.6737, 0.2841, 0.8521], ["B", 0.1117, 0.0003, 0.4808], ["O", 0.7899, 0.7713, 0.7538], ["B", 0.5806, 0.3022, 0.7222], ["B", 0.9948, 0.1118, 0.6064], ["B", 0.9244, 0.3052, 0.5804], ["O", 0.1976, 0.1843, 0.8383], ["O", 0.7763, 0.6029, 0.6927], ["O", 0.5962, 0.1008, 0.9029], ["O", 0.7348, 0.5564, 0.8533], ["O", 0.0034, 0.1039, 0.7611], ["O", 0.0048, 0.2617, 0.8501], ["B", 0.3804, 0.9228, 0.5289], ["B", 0.2276, 0.419, 0.6306], ["O", 0.3926, 0.1288, 0.8179], ["O", 0.0443, 0.0604, 0.6384], ["Al", 0.1238, 0.6174, 0.8022], ["O", 0.6913, 0.0282, 0.6744], ["O", 0.3477, 0.1484, 0.6108], ["B", 0.1366, 0.3253, 0.6902], ["O", 0.9352, 0.5279, 0.4655], ["O", 0.4774, 0.3051, 0.6256], ["O", 0.606, 0.0937, 0.8116], ["O", 0.9561, 0.589, 0.6628], ["O", 0.7463, 0.2156, 0.8738], ["O", 0.5731, 0.4776, 0.4573], ["O", 0.5855, 0.5897, 0.7198], ["O", 0.3593, 0.3612, 0.8599], ["O", 0.1982, 0.7442, 0.7922], ["O", 0.4142, 0.3782, 0.994], ["B", 0.1955, 0.5833, 0.5846], ["B", 0.7176, 0.1201, 0.8957], ["O", 0.7201, 0.8189, 0.5049], ["O", 0.4394, 0.878, 0.91], ["O", 0.7164, 0.3656, 0.8281], ["B", 0.0765, 0.6144, 0.8675], ["O", 0.3551, 0.1024, 0.8809], ["O", 0.0857, 0.5323, 0.763], ["O", 0.9233, 0.7554, 0.7019], ["O", 0.557, 0.1155, 0.5177], ["O", 0.9993, 0.4014, 0.9261], ["O", 0.7027, 0.8563, 0.9093], ["O", 0.8608, 0.3468, 0.4201], ["Al", 0.53, 0.1659, 0.4717], ["O", 0.9971, 0.4936, 0.6056], ["O", 0.8085, 0.3265, 0.5883], ["B", 0.7888, 0.4574, 0.8395], ["O", 0.6734, 0.3603, 0.6395], ["B", 0.8807, 0.8191, 0.7324], ["O", 0.9066, 0.3463, 0.9866], ["O", 0.321, 0.0199, 0.5409], ["B", 0.3026, 0.3546, 0.8953], ["B", 0.8835, 0.6524, 0.6861], ["O", 0.065, 0.8714, 0.5739], ["O", 0.0483, 0.0547, 0.8545], ["O", 0.9763, 0.7541, 0.9567], ["O", 0.8185, 0.2028, 0.7673], ["O", 0.9883, 0.2303, 0.6031], ["O", 0.9078, 0.4459, 0.8365], ["B", 0.0832, 0.1023, 0.6736], ["B", 0.0675, 0.4161, 0.7582], ["O", 0.7155, 0.6934, 0.4503], ["O", 0.6944, 0.9827, 0.5452], ["O", 0.7004, 0.2902, 0.7191], ["B", 0.3031, 0.1396, 0.8443], ["B", 0.9748, 0.7997, 0.8542], ["O", 0.0138, 0.6914, 0.8403], ["O", 0.357, 0.8685, 0.9769], ["B", 0.0407, 0.4619, 0.5693], ["B", 0.9824, 0.3544, 0.8252], ["B", 0.6149, 0.5761, 0.8611], ["B", 0.8323, 0.5267, 0.4865], ["B", 0.6583, 0.3999, 0.4684], ["B", 0.0047, 0.0142, 0.7341], ["O", 0.5337, 0.4822, 0.86], ["O", 0.6409, 0.6054, 0.9875], ["O", 0.3491, 0.8677, 0.7706], ["B", 0.9598, 0.9287, 0.5674], ["O", 0.3266, 0.8266, 0.5126], ["B", 0.5619, 0.3386, 0.6524], ["B", 0.002, 0.7312, 0.9195], ["B", 0.9007, 0.126, 0.7811], ["O", 0.031, 0.3477, 0.7895], ["O", 0.7756, 0.178, 0.635], ["O", 0.8192, 0.9238, 0.9632], ["O", 0.6458, 0.2782, 0.4575], ["O", 0.3813, 0.3486, 0.9259], ["Al", 0.5083, 0.0976, 0.8575], ["O", 0.5188, 0.2636, 0.7534], ["O", 0.1127, 0.251, 0.9584], ["B", 0.2209, 0.0837, 0.5387], ["B", 0.3377, 0.0777, 0.9218], ["O", 0.1479, 0.5447, 0.8474], ["B", 0.7715, 0.9349, 0.9261], ["O", 0.7056, 0.9153, 0.7952], ["O", 0.1948, 0.4091, 0.6686], ["O", 0.3836, 0.2088, 0.4626], ["O", 0.5763, 0.0629, 0.4373], ["O", 0.4283, 0.1016, 0.9456], ["O", 0.524, 0.3452, 0.69], ["B", 0.307, 0.7525, 0.7775], ["B", 0.9124, 0.4145, 0.9534], ["O", 0.1876, 0.704, 0.5821], ["B", 0.0811, 0.7592, 0.587], ["O", 0.0776, 0.0205, 0.7031], ["B", 0.4341, 0.9059, 0.7465], ["B", 0.6287, 0.9737, 0.8173], ["O", 0.5596, 0.9376, 0.8483], ["O", 0.9831, 0.3706, 0.5523], ["B", 0.9829, 0.5976, 0.6249], ["B", 0.7631, 0.8917, 0.5335], ["O", 0.4946, 0.7358, 0.9538], ["B", 0.4262, 0.8325, 0.9458], ["O", 0.9288, 0.9238, 0.7424], ["O", 0.2525, 0.7186, 0.4593], ["O", 0.8747, 0.8712, 0.5468], ["O", 0.9469, 0.887, 0.8296], ["B", 0.0811, 0.1695, 0.8479], ["B", 0.5805, 0.0199, 0.6582], ["Al", 0.4923, 0.134, 0.7762], ["O", 0.3871, 0.888, 0.4273], ["O", 0.3758, 0.657, 0.7704], ["O", 0.7988, 0.0442, 0.9079], ["O", 0.1313, 0.2117, 0.6766], ["O", 0.6372, 0.7509, 0.6784], ["B", 0.553, 0.8287, 0.6878], ["O", 0.1971, 0.1709, 0.5646], ["O", 0.0364, 0.0444, 0.4531], ["B", 0.6665, 0.6452, 0.698], ["O", 0.2456, 0.5322, 0.6163], ["B", 0.5549, 0.1156, 0.9461], ["B", 0.7675, 0.1206, 0.6694], ["O", 0.5351, 0.1125, 0.639], ["O", 0.1845, 0.3434, 0.9003], ["O", 0.758, 0.4306, 0.4868]]}, "structure_after_r2scan": {"lattice_angstrom": [[11.361, 0.0, 0.0], [0.0, 11.361, 0.0], [0.0, 0.0, 34.376]], "sites_fractional": [["Ge", 0.9731, 0.9722, 0.4099], ["Ge", 0.3042, 0.2608, 0.417], ["Ge", 0.9557, 0.4686, 0.4175], ["Ge", 0.2861, 0.7794, 0.4129], ["Ge", 0.4908, 0.986, 0.4035], ["Ge", 0.7411, 0.2544, 0.4093], ["Ge", 0.494, 0.4826, 0.4094], ["Ge", 0.7719, 0.7656, 0.4074], ["Ge", 0.1262, 0.365, 0.3838], ["Ge", 0.3743, 0.124, 0.367], ["Ge", 0.1278, 0.8709, 0.3733], ["Ge", 0.3826, 0.6306, 0.3733], ["Ge", 0.6218, 0.3731, 0.3664], ["Ge", 0.8655, 0.1144, 0.3718], ["Ge", 0.6276, 0.8685, 0.3682], ["Ge", 0.8786, 0.6173, 0.3709], ["Ge", 0.0001, 0.2504, 0.3345], ["Ge", 0.2442, 0.9981, 0.3296], ["Ge", 0.0031, 0.7471, 0.3306], ["Ge", 0.2458, 0.497, 0.3353], ["Ge", 0.4982, 0.2477, 0.3273], ["Ge", 0.7458, 0.9975, 0.3285], ["Ge", 0.5005, 0.7474, 0.3288], ["Ge", 0.7505, 0.5013, 0.3288], ["Ge", 0.125, 0.125, 0.2892], ["Ge", 0.375, 0.375, 0.2892], ["Ge", 0.125, 0.625, 0.2892], ["Ge", 0.375, 0.875, 0.2892], ["Ge", 0.625, 0.125, 0.2892], ["Ge", 0.875, 0.375, 0.2892], ["Ge", 0.625, 0.625, 0.2892], ["Ge", 0.875, 0.875, 0.2892], ["Ge", 0.0, 0.0, 0.2479], ["Ge", 0.25, 0.25, 0.2479], ["Ge", 0.0, 0.5, 0.2479], ["Ge", 0.25, 0.75, 0.2479], ["Ge", 0.5, 0.0, 0.2479], ["Ge", 0.75, 0.25, 0.2479], ["Ge", 0.5, 0.5, 0.2479], ["Ge", 0.75, 0.75, 0.2479], ["Ge", 0.125, 0.375, 0.2066], ["Ge", 0.375, 0.125, 0.2066], ["Ge", 0.125, 0.875, 0.2066], ["Ge", 0.375, 0.625, 0.2066], ["Ge", 0.625, 0.375, 0.2066], ["Ge", 0.875, 0.125, 0.2066], ["Ge", 0.625, 0.875, 0.2066], ["Ge", 0.875, 0.625, 0.2066], ["Ge", 0.0, 0.25, 0.1652], ["Ge", 0.25, 0.0, 0.1652], ["Ge", 0.0, 0.75, 0.1652], ["Ge", 0.25, 0.5, 0.1652], ["Ge", 0.5, 0.25, 0.1652], ["Ge", 0.75, 0.0, 0.1652], ["Ge", 0.5, 0.75, 0.1652], ["Ge", 0.75, 0.5, 0.1652], ["Ge", 0.125, 0.125, 0.1239], ["Ge", 0.375, 0.375, 0.1239], ["Ge", 0.125, 0.625, 0.1239], ["Ge", 0.375, 0.875, 0.1239], ["Ge", 0.625, 0.125, 0.1239], ["Ge", 0.875, 0.375, 0.1239], ["Ge", 0.625, 0.625, 0.1239], ["Ge", 0.875, 0.875, 0.1239], ["Ge", 0.9949, 0.0033, 0.0806], ["Ge", 0.2562, 0.2442, 0.083], ["Ge", 0.9976, 0.5006, 0.0833], ["Ge", 0.2484, 0.758, 0.0829], ["Ge", 0.4981, 0.9986, 0.082], ["Ge", 0.7577, 0.2458, 0.0817], ["Ge", 0.5006, 0.4994, 0.0834], ["Ge", 0.7504, 0.7508, 0.0843], ["Ge", 0.1308, 0.3739, 0.046], ["Ge", 0.38, 0.1248, 0.0383], ["Ge", 0.1265, 0.8863, 0.0398], ["Ge", 0.3748, 0.6301, 0.0445], ["Ge", 0.6381, 0.3804, 0.0443], ["Ge", 0.8707, 0.1201, 0.0342], ["Ge", 0.6228, 0.8675, 0.0433], ["Ge", 0.8737, 0.6311, 0.0428], ["Ge", 0.0089, 0.2641, 0.0008], ["Ge", 0.2596, 0.9953, 0.9945], ["Ge", 0.0182, 0.7383, 0.0044], ["Ge", 0.2239, 0.5289, 0.009], ["Ge", 0.5055, 0.2702, 0.0049], ["Ge", 0.7188, 0.9954, 0.9969], ["Ge", 0.5232, 0.7187, 0.0038], ["Ge", 0.7395, 0.521, 0.0022], ["B", 0.7178, 0.2325, 0.7286], ["O", 0.41, 0.844, 0.7228], ["O", 0.7632, 0.1648, 0.699], ["B", 0.2228, 0.8234, 0.4843], ["O", 0.2621, 0.4951, 0.9602], ["O", 0.102, 0.6126, 0.9949], ["O", 0.4338, 0.9536, 0.6653], ["O", 0.8155, 0.0893, 0.8142], ["O", 0.7998, 0.5077, 0.9536], ["O", 0.5398, 0.6972, 0.8685], ["O", 0.4018, 0.04, 0.748], ["O", 0.3588, 0.4072, 0.4144], ["B", 0.8914, 0.0145, 0.8325], ["O", 0.8883, 0.0431, 0.5711], ["O", 0.5873, 0.0291, 0.9706], ["O", 0.008, 0.3645, 0.725], ["O", 0.789, 0.6285, 0.5056], ["O", 0.0461, 0.6641, 0.9041], ["B", 0.3402, 0.4051, 0.9589], ["O", 0.1456, 0.3312, 0.6066], ["B", 0.5492, 0.0138, 0.532], ["B", 0.1804, 0.22, 0.5991], ["O", 0.5139, 0.2856, 0.8569], ["O", 0.134, 0.8951, 0.4705], ["O", 0.9366, 0.7056, 0.614], ["O", 0.4574, 0.936, 0.5368], ["Al", 0.5374, 0.8383, 0.8859], ["O", 0.5735, 0.2348, 0.9602], ["O", 0.9318, 0.837, 0.8947], ["B", 0.7282, 0.7142, 0.4863], ["B", 0.6281, 0.8148, 0.7767], ["B", 0.6672, 0.3261, 0.6222], ["O", 0.0931, 0.0571, 0.514], ["O", 0.2155, 0.0458, 0.9458], ["Al", 0.43, 0.7016, 0.752], ["B", 0.364, 0.218, 0.634], ["O", 0.5323, 0.7511, 0.7852], ["O", 0.8739, 0.8652, 0.4288], ["B", 0.074, 0.3538, 0.9277], ["B", 0.4472, 0.3929, 0.8586], ["O", 0.0775, 0.53, 0.5604], ["B", 0.6385, 0.297, 0.8527], ["B", 0.0838, 0.001, 0.4797], ["O", 0.7125, 0.7752, 0.7515], ["B", 0.512, 0.3257, 0.7252], ["B", 0.9126, 0.1225, 0.5995], ["B", 0.8392, 0.3341, 0.5793], ["O", 0.1516, 0.1808, 0.85], ["O", 0.6821, 0.6253, 0.6858], ["O", 0.5675, 0.1096, 0.9031], ["O", 0.7, 0.5708, 0.8528], ["O", 0.9316, 0.1099, 0.7571], ["O", 0.9622, 0.267, 0.8527], ["B", 0.3386, 0.9409, 0.5332], ["B", 0.1613, 0.4196, 0.6332], ["O", 0.3435, 0.143, 0.8233], ["O", 0.9494, 0.0809, 0.6348], ["Al", 0.0482, 0.6381, 0.7985], ["O", 0.6185, 0.048, 0.6697], ["O", 0.2685, 0.1639, 0.6192], ["B", 0.0593, 0.3323, 0.691], ["O", 0.9274, 0.5361, 0.4637], ["O", 0.3794, 0.3371, 0.6335], ["O", 0.5531, 0.1095, 0.8108], ["O", 0.8701, 0.5848, 0.6658], ["O", 0.7126, 0.2292, 0.8739], ["O", 0.5641, 0.4822, 0.4563], ["O", 0.4966, 0.6189, 0.7167], ["O", 0.3267, 0.3784, 0.8588], ["O", 0.1019, 0.7706, 0.7824], ["O", 0.3965, 0.3773, 0.9924], ["B", 0.1397, 0.5883, 0.5898], ["B", 0.6873, 0.1324, 0.8959], ["O", 0.6844, 0.813, 0.5031], ["O", 0.412, 0.8884, 0.9127], ["O", 0.6787, 0.3792, 0.8284], ["B", 0.0403, 0.6404, 0.8654], ["O", 0.3232, 0.1119, 0.8868], ["O", 0.0003, 0.5419, 0.7636], ["O", 0.8406, 0.7635, 0.6988], ["O", 0.537, 0.1215, 0.5162], ["O", 0.9736, 0.4215, 0.9262], ["O", 0.6763, 0.8733, 0.9027], ["O", 0.8664, 0.3406, 0.4197], ["Al", 0.5207, 0.1709, 0.4695], ["O", 0.9488, 0.4938, 0.6126], ["O", 0.7297, 0.3703, 0.5914], ["B", 0.7523, 0.4696, 0.8404], ["O", 0.5802, 0.3918, 0.6387], ["B", 0.8019, 0.8258, 0.73], ["O", 0.894, 0.365, 0.9886], ["O", 0.2791, 0.0368, 0.5471], ["B", 0.2733, 0.3696, 0.8945], ["B", 0.7955, 0.661, 0.6839], ["O", 0.0102, 0.8752, 0.5825], ["O", 0.9917, 0.0566, 0.8494], ["O", 0.994, 0.7925, 0.9572], ["O", 0.7543, 0.2192, 0.7659], ["O", 0.8913, 0.2376, 0.5936], ["O", 0.8708, 0.4537, 0.8392], ["B", 0.9912, 0.1148, 0.6702], ["B", 0.9991, 0.4241, 0.7594], ["O", 0.7053, 0.6946, 0.4472], ["O", 0.6581, 0.9753, 0.5449], ["O", 0.6304, 0.3087, 0.7191], ["B", 0.2609, 0.1445, 0.852], ["B", 0.9173, 0.8151, 0.8562], ["O", 0.9554, 0.7072, 0.8416], ["O", 0.3458, 0.8716, 0.9811], ["B", 0.9791, 0.476, 0.5737], ["B", 0.9409, 0.3593, 0.8278], ["B", 0.5803, 0.5912, 0.8606], ["B", 0.8238, 0.5319, 0.4842], ["B", 0.6495, 0.4039, 0.4664], ["B", 0.9254, 0.0198, 0.7305], ["O", 0.5001, 0.4967, 0.8606], ["O", 0.6154, 0.603, 0.9899], ["O", 0.2567, 0.8984, 0.7658], ["B", 0.9081, 0.9252, 0.5689], ["O", 0.2834, 0.8445, 0.5174], ["B", 0.4752, 0.3709, 0.6565], ["B", 0.9906, 0.7612, 0.9197], ["B", 0.8348, 0.1385, 0.7788], ["O", 0.9872, 0.3505, 0.7917], ["O", 0.6914, 0.2152, 0.6358], ["O", 0.7913, 0.9189, 0.9593], ["O", 0.6369, 0.2825, 0.4561], ["O", 0.3528, 0.3481, 0.9243], ["Al", 0.4708, 0.1128, 0.8599], ["O", 0.455, 0.2852, 0.7571], ["O", 0.091, 0.2683, 0.9555], ["B", 0.1679, 0.0802, 0.5439], ["B", 0.3139, 0.0859, 0.9279], ["O", 0.1064, 0.5758, 0.8419], ["B", 0.7448, 0.9444, 0.9231], ["O", 0.6387, 0.9288, 0.7903], ["O", 0.133, 0.4091, 0.6718], ["O", 0.3744, 0.2102, 0.4592], ["O", 0.5738, 0.0669, 0.4367], ["O", 0.4089, 0.1093, 0.9494], ["O", 0.4514, 0.3779, 0.6953], ["B", 0.2147, 0.7826, 0.7717], ["B", 0.8911, 0.4305, 0.9548], ["O", 0.134, 0.7091, 0.5901], ["B", 0.0266, 0.7622, 0.5949], ["O", 0.9891, 0.0255, 0.6974], ["B", 0.3522, 0.9341, 0.7458], ["B", 0.5724, 0.9889, 0.8152], ["O", 0.5132, 0.9527, 0.8482], ["O", 0.9053, 0.4041, 0.5539], ["B", 0.9208, 0.5969, 0.6307], ["B", 0.723, 0.882, 0.5332], ["O", 0.4908, 0.7531, 0.9549], ["B", 0.4121, 0.8426, 0.9487], ["O", 0.8504, 0.9298, 0.7406], ["O", 0.2501, 0.7298, 0.4605], ["O", 0.8303, 0.8555, 0.5494], ["O", 0.8692, 0.8965, 0.8323], ["B", 0.0318, 0.1698, 0.8501], ["B", 0.5013, 0.051, 0.6603], ["Al", 0.4311, 0.1542, 0.7794], ["O", 0.3833, 0.8955, 0.4271], ["O", 0.2883, 0.6886, 0.7682], ["O", 0.7712, 0.0598, 0.9087], ["O", 0.0384, 0.2235, 0.6755], ["O", 0.5473, 0.7794, 0.6751], ["B", 0.4668, 0.8582, 0.6865], ["O", 0.126, 0.1619, 0.5696], ["O", 0.0161, 0.0533, 0.4518], ["B", 0.5752, 0.6722, 0.6936], ["O", 0.1931, 0.53, 0.6196], ["B", 0.5349, 0.121, 0.9479], ["B", 0.6902, 0.1454, 0.6673], ["O", 0.4554, 0.156, 0.6499], ["O", 0.1554, 0.3721, 0.8987], ["O", 0.7523, 0.4338, 0.483]]}, "definitions": "The barrier for holes is the channel's valence edge less the insulator's, and that for electrons is the insulator's conduction edge less the channel's. By our own rule, the glass's valence edge passes over one filled level for every 20 anions, which in oxides usually puts it 0.2 to 0.7 eV under the highest, and with nitrogen can put it further. Its conduction edge passes over up to as many empty levels that are spread over fewer than ten atoms.", "run_times": ["r²SCAN and HSE06 on the channel's crystal in our DFT code (8 atoms): 44 s on 16 vCPUs (Intel Xeon).", "melt, quench and vibrations of the glass with PET-MAD, 6 runs (130 atoms): 1,109 to 1,446 s each on 4 vCPUs (Intel Xeon).", "r²SCAN relaxation of the glass in our DFT code, 6 runs (130 atoms): 233 to 2,054 s each on 16 vCPUs (AMD EPYC, Intel Xeon).", "levels of the glass in our DFT code, once with HSE06 and twice with dielectric-dependent PBE0, 6 runs (130 atoms): 219 to 491 s each on 16 vCPUs (AMD EPYC, Intel Xeon).", "melt and quench of the insulator on the channel with PET-MAD, 10 runs (264 atoms): 1,497 to 3,263 s each on 16 vCPUs (AMD EPYC).", "r²SCAN relaxation of the stack in our DFT code, 10 runs (264 atoms): 320 to 585 s each on 16 vCPUs (AMD EPYC, Intel Xeon)."]}